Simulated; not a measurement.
{"formula": "PaCl5", "space_group": "C2/c", "property": "band gap under pressure", "method": {"name": "r²SCAN+rVV10, from cells of slightly less and more volume with the shape and atoms relaxed, at 0 K", "program": "dft", "known_error": "In our tests of r²SCAN on nine mostly stiff crystals without moments, the gap's dE/d ln V was on average 1.0 eV from the measured one and its dE/dP 7 meV per GPa, though a soft crystal's error per GPa can be many times that."}, "notes": ["Its molecules, chains or layers are only weakly bound to one another, so the modulus, and any slope per GPa, is rough.", "The slopes leave out spin–orbit coupling, which can change them.", "The remaining notes are on the crystal's structure and ground state.", "Few compounds of Pa have been made, so a missing competing phase is likelier than usual.", "Where empty 5f levels set the gap, that in r²SCAN+rVV10 can be far narrower than a hybrid functional's, and we haven't tested it against measurement.", "With spin–orbit coupling a gap in r²SCAN+rVV10 is usually too narrow, so it needn't be nearer the real one than the gap without."], "caution": "Some of these results are doubtful; see the notes after them.", "values": {"gap_slope_with_pressure_meV_per_GPa": -65.4, "gap_slope_with_log_volume_eV": 0.69, "least_direct_gap_slope_with_log_volume_eV": 0.44, "hydrostatic_bulk_modulus_GPa": 10.5}, "structure": {"cell": {"a": 7.883, "b": 11.307, "c": 8.41, "beta": 106.9}, "sites": [["Pa", "4e", 0, 0.0727, 0.25], ["Cl", "4e", 0, 0.2939, 0.25], ["Cl", "8f", 0.0097, 0.131, 0.9374], ["Cl", "8f", 0.1717, 0.4326, 0.6573]], "relaxed_in": "r²SCAN+rVV10", "starting_structure": "a measured one from the Crystallography Open Database"}, "ground_state": {"method": "r²SCAN+rVV10", "program": "dft", "energy_above_hull_meV_per_atom": 0, "band_gap_eV": 2.65, "band_gap_with_spin_orbit_eV": 2.4, "magnetic_order": "none"}, "notes_on_the_results": {"notes": ["With 2% less and more volume (steps of 0.02 in ln V), and the shape and atoms relaxed, the pressure changes by +0.23 and −0.19 GPa, which is a bulk modulus of 10.5 GPa. Each 1% of volume changes a by 0.53%, b by 0.38% and c by 0.08%, and the angles too.", "The r²SCAN+rVV10 gap changes by −15 meV when squeezed and by +12 meV when stretched, so dE/d ln V is 0.69 eV and dE/dP is −65.4 meV per GPa.", "The least direct gap changes by −8 meV when squeezed and by +10 meV when stretched, so its dE/d ln V is 0.44 eV and its dE/dP is −41.7 meV per GPa.", "A slope of under 1 eV in the volume is within the method's error, so even its sign is unsure."]}, "run_times": {"this_property": ["r²SCAN+rVV10 relaxation in a fixed cell, 9 runs (12 atoms, 120 k-points): from 32 s (1 step) to 1.7 min (6 steps) on 16 vCPUs (AMD EPYC), summing to 8.8 min.", "r²SCAN+rVV10 single point with band energies, 3 runs (12 atoms, 24 k-points, bands at 57 k-points): 16 to 19 s each on 16 vCPUs (AMD EPYC), summing to 52 s.", "Together these used 2.6 vCPU-hours."]}}